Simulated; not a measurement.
{"formula": "ZnSb2O3Cl2", "space_group": "Pnma", "property": "dielectric response", "method": {"name": "r²SCAN perturbation theory for the field, and r²SCAN+rVV10 finite displacements for the vibrations, at 0 K", "program": "dft", "known_error": "In our tests against measurements, in r²SCAN, electronic permittivities of main-group and closed-shell compounds were typically 4% too high (65 crystals)."}, "notes": ["The indices and the reflectance, at normal incidence, hold well below the gap and above the vibrations, and the polarisability is by Clausius and Mossotti's relation. A single permittivity is a mean over directions, and the single index and the reflectance follow from the mean electronic permittivity. The principal indices are listed lowest first, and the birefringence is their spread.", "Tensors have x along a and y in the plane of a and b, and a Born tensor is that of the atom at its site's listed position, with a row for each direction of the field. An element's sites are numbered in the structure's order.", "The listed frequencies are harmonic, at Γ and transverse, with each degenerate set given once. Stability away from Γ wasn't calculated.", "The values leave out spin–orbit coupling.", "The remaining notes are on the crystal's structure and ground state.", "The gap in r²SCAN+rVV10 is typically 20 to 30% too narrow, by our tests."], "caution": "Some of these results are doubtful; see the notes after them.", "values": {"static_permittivity": null, "electronic_permittivity": 3.98, "ionic_permittivity": null, "refractive_index": 2.0, "principal_refractive_indices": [1.959, 2.013, 2.014], "birefringence": 0.055, "reflectance_below_the_gap": 0.11, "electronic_polarisability_Å3_per_formula_unit": 18.0, "static_permittivity_tensor": null, "electronic_permittivity_tensor": [[3.84, 0, 0], [0, 4.05, 0], [0, 0, 4.05]], "born_charges_e": [{"site": "Zn", "mean": 2.32, "tensor": [[2.48, 0, 0.04], [0, 2.1, 0], [-0.14, 0, 2.4]]}, {"site": "Sb1", "mean": 3.45, "tensor": [[3.16, 0, 0.6], [0, 3.59, 0], [0.65, 0, 3.61]]}, {"site": "Sb2", "mean": 3.51, "tensor": [[3.09, 0, 0.34], [0, 4.07, 0], [0.7, 0, 3.37]]}, {"site": "O1", "mean": -2.21, "tensor": [[-2.17, 0, -1.53], [0, -1.45, 0], [-1.64, 0, -3.0]]}, {"site": "O2", "mean": -2.17, "tensor": [[-1.96, -0.54, 0.31], [-1.34, -2.91, -0.45], [-0.16, -0.68, -1.62]]}, {"site": "Cl1", "mean": -1.39, "tensor": [[-1.03, 0, -0.41], [0, -1.26, 0], [-0.38, 0, -1.87]]}, {"site": "Cl2", "mean": -1.36, "tensor": [[-1.6, 0, -0.05], [0, -1.23, 0], [0.01, 0, -1.26]]}], "infrared_active_frequencies_cm-1": [21, 60, 64, 79, 86, 88, 92, 97, 112, 113, 119, 131, 139, 142, 157, 160, 208, 211, 228, 266, 276, 277, 305, 326, 329, 364, 383, 404, 447, 519, 521, 545, 637, 709, 778, 795], "permittivity_that_each_adds": null, "other_optical_frequencies_cm-1": [5, 14, 25, 49, 50, 51, 67, 67, 79, 82, 83, 85, 93, 96, 98, 101, 104, 117, 119, 126, 127, 130, 135, 156, 156, 157, 157, 174, 180, 183, 190, 203, 208, 229, 266, 267, 268, 284, 284, 310, 313, 331, 369, 386, 404, 447, 450, 450, 521, 543, 543, 546, 551, 637, 718, 793, 802], "highest_polar_longitudinal_frequency_cm-1": 810}, "structure": {"cell": {"a": 16.98, "b": 5.546, "c": 6.44}, "sites": [["Zn", "4c", 0.0902, 0.25, 0.0206], ["Sb", "4c", 0.2428, 0.25, 0.7542], ["Sb", "4c", 0.3854, 0.25, 0.1807], ["O", "4c", 0.2836, 0.25, 0.0373], ["O", "8d", 0.1591, 0.0167, 0.8542], ["Cl", "4c", 0.1222, 0.25, 0.3584], ["Cl", "4c", 0.4713, 0.25, 0.6328]], "relaxed_in": "r²SCAN+rVV10", "starting_structure": "a measured one from the Crystallography Open Database"}, "ground_state": {"method": "r²SCAN+rVV10", "program": "dft", "energy_above_hull_meV_per_atom": 0, "magnetic_order": "none"}, "notes_on_the_results": {"notes": ["Light that passes straight through the layers has indices of 2.013 and 2.014, which differ by 0.000.", "The static permittivity is too unsure to count as a result. A polar vibration, at 21 cm⁻¹, is too near zero to tell whether the crystal would distort, since for such a vibration a real frequency under 22 cm⁻¹ can't be told from an imaginary one. As calculated, the static permittivity would be 8.43 along a, 139 along b and 9.09 along c, with a mean of 52.2. The polar vibrations' mean frequency, weighted by what each adds and taken over inverse squares, is only roughly 22 cm⁻¹.", "The lowest optical vibration's kinetic energy is 61% Sb, 28% Zn and 11% O, and the highest one's 94% O.", "The structure's symmetry forbids piezoelectricity."]}, "run_times": {"this_property": ["r²SCAN+rVV10 finite-difference Γ-point phonons with their ground state (32 atoms, 18 k-points): 2.8 min on 16 vCPUs (AMD EPYC).", "r²SCAN DFPT permittivity and Born charges with their ground state (32 atoms, 18 k-points, further k-points of its own for the field's response): 31 s on 16 vCPUs (AMD EPYC).", "Together these used 53 vCPU-minutes."]}}